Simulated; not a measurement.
{"formula": "ScAl7N8", "space_group": "Cm", "property": "a dopant's or impurity's charge states, levels and formation energy", "of": {"defect": "V on Sc's site"}, "series": ["Guests on Sc's site in ScAl7N8 (Cm)", "V on Sc's site in different crystals"], "results": {"r²SCAN": {"method": {"name": "r²SCAN supercell at one k-point, searched from several starting structures in PBEsol, corrected for its size, and set against HSE06's band edges, with the energies of the states that are stable or nearly so from a larger supercell of 128 atoms", "program": "VASP 6.6.1 for the supercells and the alignment of the band edges, and our DFT code for the host's permittivities, gap in HSE06 and competing phases, with our own scripts for the search, the relaxations and the size correction", "known_error": "As it's run here, against 45 measured levels of 3d metals on a site (19 in Si or Ge), this method was 0.21 eV off on average, or 17% of the gap (101% at worst), and mostly too high, where guessing mid-gap is 24% off. Any that it didn't find in the gap (8) count as at its edge. That missed our pass mark, since it often mistook the change from one guest to another. As it's run here, 30 levels of 3d metals were 0.19 eV from measured ones on average, or 22% of their mean depth, and mostly too high. Any that it didn't find in the gap (1) count as at its edge. The tests of the method as it's run here weren't blind: the calculation, and our rules for which values count, were refined after results on those cases had been seen, though nothing was fitted to them. With earlier builds and no larger supercell, a blind test passed our mark on 28 levels of Ti to Cu, nearly all in tetrahedral semiconductors, whose depths were 0.18 eV from measured ones on average (21% of the mean depth), though both in gaps of over 3.5 eV were 0.8 eV too high. Formation energies were checked only for 8 interstitial 3d metals in Si, and were 0.43 eV (16%) from measured ones on average, and mostly too low.", "formation_energies": "They are VASP's, all lowered by 0.04 eV, which is our DFT code's difference from it on single points at a charge of +1, each with its own elements. That is because VASP's PAW files here are lighter."}, "values": {"host_band_gap_in_HSE06_eV": 5.35, "stable_charges": [2, 1, 0, -1], "transition_levels": [{"charges": "+2/+1", "above_valence_band_eV": 2.02, "below_conduction_band_eV": 3.32}, {"charges": "+1/0", "above_valence_band_eV": 2.88, "below_conduction_band_eV": 2.47}, {"charges": "0/-1", "above_valence_band_eV": 5.02, "below_conduction_band_eV": 0.32}], "formation_energy_with_fermi_level_at_valence_band_top_eV": {"+2": -4.76, "+1": -2.73, "0": 0.14, "-1": 5.17, "-2": 10.84}, "formation_energy_with_fermi_level_in_mid_gap_eV": -0.06, "growth_for_these_energies": {"favours_the_defect": "most", "chemical_potentials_from_elements_at_0_K_eV": {"V": -0.57, "Sc": -2.23}, "in_equilibrium_with": ["the phases into which the crystal would decompose, in its place", "solid VN from the Materials Project", "solid ScN from the Materials Project"]}, "unpaired_electrons": {"+2": 0, "+1": 1, "0": 2, "-1": 3}, "capture_of_a_carrier": {"charge_before": 0, "captures": "hole", "zero_phonon_line_eV": 2.88, "relaxation_energy_eV": 0.67, "mean_phonon_energy_meV": 88, "huang_rhys_factor": 7.6, "classical_barrier_to_nonradiative_capture_eV": 1.83, "emission_peak_if_radiative_eV": 2.21, "emission_width_at_300_K_eV": 0.59}}, "bader_charges": {"method": "Bader's partition of r²SCAN's density in our DFT code, on VASP's structures and spins, in units of e. They are usually much smaller than formal charges.", "by_the_cell's_charge": {"+2": {"guest": 2.03, "atom_that_it_replaces": 1.87, "nearest_neighbours": [{"element": "N", "count": 4, "mean_charge": -2.02, "in_the_perfect_crystal": -2.34}]}, "+1": {"guest": 1.89, "atom_that_it_replaces": 1.87, "nearest_neighbours": [{"element": "N", "count": 4, "mean_charge": -2.16, "in_the_perfect_crystal": -2.34}]}, "0": {"guest": 1.67, "atom_that_it_replaces": 1.87, "nearest_neighbours": [{"element": "N", "count": 4, "mean_charge": -2.29, "in_the_perfect_crystal": -2.34}]}, "−1": {"guest": 1.36, "atom_that_it_replaces": 1.87, "nearest_neighbours": [{"element": "N", "count": 4, "mean_charge": -2.39, "in_the_perfect_crystal": -2.34}]}}}, "second_code": {"method": "Our DFT code repeated the stable states in r²SCAN as single points on VASP's structures and spins, with its own PAW files and its own energies of the elements. It then searched each for a lower electronic state, with the spin free and the atoms held. The structures, the band edges, any change in a larger supercell and any hydrogen-like estimate are taken from the first calculation, so those aren't checked.", "levels_above_valence_band": {"(+2/+1)": {"VASP_eV": 2.02, "dft_eV": 2.06, "difference_as_percent_of_the_gap": 0.6}, "(+1/0)": {"VASP_eV": 2.88, "dft_eV": 2.91, "difference_as_percent_of_the_gap": 0.6}, "(0/−1)": {"VASP_eV": 5.02, "dft_eV": 5.05, "difference_as_percent_of_the_gap": 0.4}}, "formation_energy_from_the_elements_in_mid_gap": {"VASP_eV": 1.63, "dft_eV": 1.59, "difference_as_percent": -2.3}, "search_by_charge": {"+2": "It found no state more than 0.05 eV lower.", "+1": "It found no state more than 0.05 eV lower.", "0": "It found no state more than 0.05 eV lower.", "−1": "It found no state more than 0.05 eV lower."}}, "g0w0": {"method": "Our DFT code ran G₀W₀ from r²SCAN, without spin–orbit coupling, on the host's own cell, with a k-mesh of 3×3×3, and on the defect's closed shells, with the supercell's 64 sites and one k-point. A closed shell's quasiparticle gives the level with the atoms held, and our own code corrects that for the cell's size, taking its charge as a point. VASP's energy of the relaxation that follows is added where an electron leaves, and subtracted where one arrives. A level that takes several electrons at once is the mean of its steps. These levels weren't converged in the cell's size or checked against measurements, and a d or f level can depend strongly on the functional from which G₀W₀ starts.", "host's_gap_eV": 5.98, "levels": {"(+2/+1)": {"r²SCAN's_level_as_percent_of_HSE06's_gap": 38, "G₀W₀'s_level_above_its_valence_band_eV": 2.11, "as_percent_of_its_gap": 35, "steps": [{"from_charge": 2, "to_charge": 1, "G₀W₀'s_level_with_the_atoms_held_eV": 2.72, "r²SCAN's_relaxation_energy_eV": 0.6, "change_in_a_larger_supercell_eV": -0.01}]}}}}, "HSE06": {"method": {"name": "HSE06 supercell at one k-point, with the atoms relaxed from where r²SCAN left them after a search in PBEsol, and corrected for its size, with r²SCAN's changes of energy in a larger supercell of 128 atoms", "program": "Our DFT code, after the semilocal runs in VASP 6.6.1, with our own scripts for the search, the relaxations and the size correction", "known_error": "As it's run here, against 45 measured levels of 3d metals on a site (19 in Si or Ge), this method was 0.18 eV off on average, or 16% of the gap (101% at worst), where guessing mid-gap is 24% off. Any that it didn't find in the gap (7) count as at its edge. That missed our pass mark, since it often mistook the change from one guest to another. As it's run here, 30 levels of 3d metals were 0.18 eV from measured ones on average, or 21% of their mean depth. Any that it didn't find in the gap (5) count as at its edge. The tests of the method as it's run here weren't blind: the calculation, and our rules for which values count, were refined after results on those cases had been seen, though nothing was fitted to them."}, "values": {"host_band_gap_eV": 5.35, "stable_charges": [2, 1, 0, -1], "transition_levels": [{"charges": "+2/+1", "above_valence_band_eV": 1.62, "below_conduction_band_eV": 3.72}, {"charges": "+1/0", "above_valence_band_eV": 2.59, "below_conduction_band_eV": 2.76}, {"charges": "0/-1", "above_valence_band_eV": 4.92, "below_conduction_band_eV": 0.42}], "capture_of_a_carrier": {"charge_before": 1, "captures": "electron", "zero_phonon_line_eV": 2.76, "relaxation_energy_eV": 0.8, "mean_phonon_energy_meV": 95, "huang_rhys_factor": 8.4, "classical_barrier_to_nonradiative_capture_eV": 1.2, "emission_peak_if_radiative_eV": 1.96, "emission_width_at_300_K_eV": 0.67}}}, "DD-RSH-CAM": {"method": {"name": "DD-RSH-CAM supercell at one k-point, with the atoms relaxed from where r²SCAN left them after a search in PBEsol, and corrected for its size, with r²SCAN's changes of energy in a larger supercell of 128 atoms", "program": "Our DFT code, after the semilocal runs in VASP 6.6.1, with our own scripts for the search, the relaxations and the size correction", "known_error": "As it's run here, against 42 measured levels of 3d metals on a site (19 in Si or Ge), this method was 0.23 eV off on average, or 19% of the gap (89% at worst), where guessing mid-gap is 24% off. Any that it didn't find in the gap (7) count as at its edge. That missed our pass mark, since it often mistook the change from one guest to another. It gave no value for 3 more. As it's run here, 27 levels of 3d metals were 0.44 eV from measured ones on average, or 51% of their mean depth. We count that as a miss. Any that it didn't find in the gap (7) count as at its edge. It gave no value for 3 more, which may be the harder ones. The tests of the method as it's run here weren't blind: the calculation, and our rules for which values count, were refined after results on those cases had been seen, though nothing was fitted to them."}, "values": {"host_band_gap_eV": 6.0, "stable_charges": [2, 1, 0, -1], "transition_levels": [{"charges": "+2/+1", "above_valence_band_eV": 1.65, "below_conduction_band_eV": 4.36}, {"charges": "+1/0", "above_valence_band_eV": 2.62, "below_conduction_band_eV": 3.38}, {"charges": "0/-1", "above_valence_band_eV": 5.44, "below_conduction_band_eV": 0.56}], "capture_of_a_carrier": {"charge_before": 1, "captures": "electron", "zero_phonon_line_eV": 3.38, "relaxation_energy_eV": 0.91, "mean_phonon_energy_meV": 97, "huang_rhys_factor": 9.3, "classical_barrier_to_nonradiative_capture_eV": 1.69, "emission_peak_if_radiative_eV": 2.48, "emission_width_at_300_K_eV": 0.72}}}}, "agreement": "The functionals r²SCAN, HSE06 and DD-RSH-CAM agree that this defect can turn positive (a donor level) or negative (an acceptor level), and that it is stable at a charge of +2, +1, 0 and −1. A level counts here however deep it is, and needn't dope the crystal. Of the levels that can be compared, (+2/+1) differs most: r²SCAN, HSE06 and DD-RSH-CAM put it 38%, 30% and 28% of the way up their gaps, and differ by 10% of the gap. These results aren't independent: the hybrids start from r²SCAN's structures and spins, or from each other's, and try no other charge, and r²SCAN takes HSE06's band edges.", "formation_energy_from_the_elements_in_mid_gap": {"about": "The guest comes from its element at 0 K, and any atom that it replaces returns to its own, so no compound limits their chemical potentials. The Fermi level is in the middle of HSE06's gap, and each method has its own lowest charge there. The elements have r²SCAN's structures and magnetic orders in each method, but for weak moments and moves worth under 0.05 eV, and any change that r²SCAN found in a larger supercell is added in each. Unless it's noted otherwise, the r²SCAN and rev-vdW-DF2 values are VASP's, shifted by our DFT code's difference from it on single points in r²SCAN. The HSE06 value comes from the same code and supercells as its levels, with no dispersion forces. The rev-vdW-DF2 value comes from single points in VASP on r²SCAN's structures and spins, at each charge within 0.5 eV of the lowest in r²SCAN. HSE06's and rev-vdW-DF2's formation energies haven't been checked against measurements. The charge in mid-gap is +1 in r²SCAN, 0 in HSE06, +1 in rev-vdW-DF2. HSE06's value rests on elemental Sc and V, and a hybrid is poorly suited to a metal with partly filled d bands.", "r²SCAN": {"program": "VASP, shifted towards our DFT code", "charge": 1, "energy_eV": 1.59}, "HSE06": {"program": "our DFT code", "charge": 0, "energy_eV": 1.18, "by_charge_with_fermi_level_at_valence_band_top_eV": {"+2": -3.04, "+1": -1.42, "0": 1.18, "−1": 6.1}}, "rev-vdW-DF2": {"program": "VASP, shifted towards our DFT code", "charge": 1, "energy_eV": 1.87}, "agreement": {"on_the_sign": "they agree", "spread_eV": 0.69, "spread_as_percent_of_the_mean_size": 45}}, "explaining_quantities": {"about": "These are for the first supercell, and the charges that came out stable, except those whose energy is only an estimate. Each functional relaxes from the last one's structure, and stops once it's predicted to gain under 8 meV more (16 in r²SCAN, after its first step), so distances may be a few hundredths of an Å off its own minimum, or still the last one's. One k-point can split bonds that should be equal, by as much as 6% for a soft centre in a narrow gap, and so a splitting of that size doesn't show a real distortion. A guest's move off its site may be false too. Orbitals are Kohn–Sham ones at the supercell's one k-point, which misses the band edges, and count from that functional's own valence-band top with no correction for the cell's charge, so they aren't transition levels. The nearest atoms needn't all be bonded.", "host_band_edges_on_r²SCAN's_structure_with_the_mean_potentials_aligned": {"r²SCAN": {"valence_band_top_eV": 0.0, "conduction_band_bottom_eV": 4.67}, "HSE06": {"valence_band_top_eV": -0.62, "conduction_band_bottom_eV": 4.72}}, "host_static_permittivity_in_r²SCAN_principal_values": [8.4, 8.5, 10.1], "r²SCAN": {"moments_and_shares": "within VASP's atomic spheres", "nearest_atoms_of_the_replaced_atom_Å": {"N": [2.03, 2.03, 2.04, 2.07]}, "by_charge": {"+2": {"no_atom_moved_in_this_functional": true, "nearest_atoms_Å": {"N": [1.83, 1.83, 1.83, 1.84]}, "guest_off_its_site_Å": 0.03, "largest_move_of_a_host_atom_Å": 0.21, "the_cell's_moment_μB": 0, "highest_filled_orbital": {"eV": -0.09, "percent_on_the_guest": 0}, "lowest_empty_orbital": {"eV": 2.18, "percent_on_the_guest": 83}}, "+1": {"nearest_atoms_Å": {"N": [1.88, 1.88, 1.9, 1.92]}, "guest_off_its_site_Å": 0.02, "largest_move_of_a_host_atom_Å": 0.16, "the_cell's_moment_μB": 1, "moment_on_the_guest_μB": 0.95, "highest_filled_orbital": {"eV": 1.9, "percent_on_the_guest": 82}, "lowest_empty_orbital": {"eV": 2.54, "percent_on_the_guest": 84}}, "0": {"no_atom_moved_in_this_functional": true, "nearest_atoms_Å": {"N": [1.95, 1.95, 1.95, 2.02]}, "guest_off_its_site_Å": 0.02, "largest_move_of_a_host_atom_Å": 0.08, "the_cell's_moment_μB": 2, "moment_on_the_guest_μB": 1.79, "highest_filled_orbital": {"eV": 2.57, "percent_on_the_guest": 85}, "lowest_empty_orbital": {"eV": 4.44, "percent_on_the_guest": 76}}, "-1": {"nearest_atoms_Å": {"N": [2.02, 2.02, 2.09, 2.09]}, "guest_off_its_site_Å": 0.1, "largest_move_of_a_host_atom_Å": 0.06, "the_cell's_moment_μB": 3, "moment_on_the_guest_μB": 2.31, "highest_filled_orbital": {"eV": 3.91, "percent_on_the_guest": 75}, "lowest_empty_orbital": {"eV": 4.88, "percent_on_the_guest": 79}}}}, "HSE06": {"moments_and_shares": "Hirshfeld's and Voronoi's, in our DFT code", "nearest_atoms_of_the_replaced_atom_Å": {"N": [2.02, 2.02, 2.03, 2.07]}, "by_charge": {"+2": {"nearest_atoms_Å": {"N": [1.8, 1.8, 1.8, 1.81]}, "guest_off_its_site_Å": 0.04, "largest_move_of_a_host_atom_Å": 0.25, "the_cell's_moment_μB": 0, "highest_filled_orbital": {"eV": -0.12, "percent_on_the_guest": 0}, "lowest_empty_orbital": {"eV": 3.52, "percent_on_the_guest": 68}}, "+1": {"nearest_atoms_Å": {"N": [1.86, 1.87, 1.88, 1.9]}, "guest_off_its_site_Å": 0.02, "largest_move_of_a_host_atom_Å": 0.16, "the_cell's_moment_μB": 1, "moment_on_the_guest_μB": 0.91, "highest_filled_orbital": {"eV": 1.15, "percent_on_the_guest": 60}, "lowest_empty_orbital": {"eV": 3.9, "percent_on_the_guest": 71}}, "0": {"nearest_atoms_Å": {"N": [1.95, 1.95, 1.96, 2.01]}, "guest_off_its_site_Å": 0.0, "largest_move_of_a_host_atom_Å": 0.07, "the_cell's_moment_μB": 2, "moment_on_the_guest_μB": 1.76, "highest_filled_orbital": {"eV": 1.81, "percent_on_the_guest": 69}, "lowest_empty_orbital": {"eV": 5.47, "percent_on_the_guest": 49}}, "-1": {"nearest_atoms_Å": {"N": [2.02, 2.02, 2.08, 2.08]}, "guest_off_its_site_Å": 0.07, "largest_move_of_a_host_atom_Å": 0.05, "the_cell's_moment_μB": 3, "moment_on_the_guest_μB": 2.38, "highest_filled_orbital": {"eV": 3.94, "percent_on_the_guest": 58}, "lowest_empty_orbital": {"eV": 6.02, "percent_on_the_guest": 47}}}}, "DD-RSH-CAM": {"moments_and_shares": "Hirshfeld's and Voronoi's, in our DFT code", "nearest_atoms_of_the_replaced_atom_Å": {"N": [2.02, 2.02, 2.03, 2.07]}, "by_charge": {"+2": {"nearest_atoms_Å": {"N": [1.8, 1.8, 1.8, 1.8]}, "guest_off_its_site_Å": 0.05, "largest_move_of_a_host_atom_Å": 0.25, "the_cell's_moment_μB": 0, "highest_filled_orbital": {"eV": -0.14, "percent_on_the_guest": 0}, "lowest_empty_orbital": {"eV": 4.75, "percent_on_the_guest": 67}}, "+1": {"nearest_atoms_Å": {"N": [1.86, 1.86, 1.88, 1.9]}, "guest_off_its_site_Å": 0.02, "largest_move_of_a_host_atom_Å": 0.17, "the_cell's_moment_μB": 1, "moment_on_the_guest_μB": 0.95, "highest_filled_orbital": {"eV": 0.27, "percent_on_the_guest": 35}, "lowest_empty_orbital": {"eV": 5.13, "percent_on_the_guest": 70}}, "0": {"nearest_atoms_Å": {"N": [1.96, 1.96, 1.96, 2.01]}, "guest_off_its_site_Å": 0.01, "largest_move_of_a_host_atom_Å": 0.07, "the_cell's_moment_μB": 2, "moment_on_the_guest_μB": 1.79, "highest_filled_orbital": {"eV": 0.77, "percent_on_the_guest": 52}, "lowest_empty_orbital": {"eV": 6.6, "percent_on_the_guest": 42}}, "-1": {"nearest_atoms_Å": {"N": [2.04, 2.07, 2.07, 2.12]}, "guest_off_its_site_Å": 0.04, "largest_move_of_a_host_atom_Å": 0.05, "the_cell's_moment_μB": 3, "moment_on_the_guest_μB": 2.51, "highest_filled_orbital": {"eV": 3.56, "percent_on_the_guest": 61}, "lowest_empty_orbital": {"eV": 7.04, "percent_on_the_guest": 1}}}}}, "structure": {"host": {"relaxed_in": "r²SCAN", "relaxed_by": "our DFT code", "cell": {"a": 10.037, "b": 6.322, "c": 7.426, "beta": 132.42}, "sites": [["Sc", "2a", 0, 0, 0], ["Al", "2a", 0.0914, 0, 0.6677], ["Al", "2a", 0.5068, 0, 0.0055], ["Al", "2a", 0.5827, 0, 0.6645], ["Al", "4b", 0.2545, 0.253, 0.5017], ["Al", "4b", 0.3413, 0.2476, 0.1728], ["N", "2a", 0.2063, 0, 1.0004], ["N", "2a", 0.2828, 0, 0.6684], ["N", "2a", 0.7005, 0, 0.0034], ["N", "2a", 0.7621, 0, 0.6476], ["N", "4b", 0.0329, 0.2643, 0.1804], ["N", "4b", 0.4455, 0.2523, 0.5034]], "starting_structure": "an ordered model of a disordered alloy, made by putting other elements into a structure from the Materials Project or the Crystallography Open Database and relaxing it with the learned potential PET-OMat"}, "defect_in_r²SCAN": {"supercell_vectors_Å": [[-5.012, 6.322, 5.48], [5.012, 6.322, -5.48], [-5.026, 6.322, -5.484]], "the_16_nearest_atoms_from_the_guest_by_charge_Å": {"+2": [["N", -0.55, 1.5, 0.88], ["N", -0.59, 0.0, -1.74], ["N", -0.55, -1.51, 0.88], ["N", 1.84, 0.0, 0.0], ["N", -3.11, 0.0, 0.01], ["Al", -2.53, 1.56, 0.92], ["Al", -2.53, -1.57, 0.92], ["Al", 2.5, 1.6, 0.96], ["Al", 2.5, -1.61, 0.96], ["Al", 2.53, 0.0, -1.88], ["Al", -2.58, 0.0, -1.81], ["Al", 0.02, 1.6, -2.72], ["Al", 0.01, -1.6, -2.72], ["Al", 0.03, 3.17, -0.02], ["Al", 0.03, -3.17, -0.02], ["Al", 0.02, 1.56, 2.77]], "+1": [["N", -0.52, -1.57, 0.89], ["N", -0.54, 1.58, 0.87], ["N", -0.61, 0.02, -1.8], ["N", 1.92, 0.0, 0.0], ["Al", -2.48, -1.56, 0.91], ["N", -3.07, 0.01, 0.0], ["Al", -2.49, 1.58, 0.91], ["Al", 2.52, 1.59, 0.94], ["Al", 2.53, -1.58, 0.94], ["Al", -2.54, 0.01, -1.83], ["Al", 0.03, -1.56, -2.72], ["Al", 2.54, 0.0, -1.85], ["Al", 0.03, 1.58, 2.72], ["Al", 0.04, -1.56, 2.73], ["Al", 0.04, 1.59, -2.73], ["Al", 0.05, -3.16, -0.03]], "0": [["N", -0.53, 1.62, 0.95], ["N", -0.53, -1.62, 0.95], ["N", -0.58, 0.0, -1.86], ["N", 2.02, 0.0, 0.0], ["N", -3.03, 0.0, 0.02], ["Al", -2.43, -1.58, 0.93], ["Al", -2.43, 1.58, 0.93], ["Al", -2.49, 0.0, -1.82], ["Al", 2.55, 1.56, 0.94], ["Al", 2.55, -1.56, 0.94], ["Al", 0.05, -1.56, -2.71], ["Al", 0.05, 1.56, -2.71], ["Al", 2.57, 0.0, -1.81], ["Al", 0.06, -3.15, 0.02], ["Al", 0.06, 3.15, 0.02], ["Al", 0.06, -1.58, 2.74]], "-1": [["N", -0.62, 1.7, 0.89], ["N", -0.62, -1.7, 0.89], ["N", 2.08, 0.0, -0.1], ["N", -0.63, 0.0, -1.99], ["Al", 0.02, 1.56, 2.61], ["Al", 0.02, -1.56, 2.61], ["Al", 2.51, 1.55, 0.85], ["Al", 2.51, -1.55, 0.85], ["Al", -2.48, -1.59, 0.85], ["Al", -2.48, 1.59, 0.85], ["N", -3.08, 0.0, -0.07], ["Al", -2.51, 0.0, -1.91], ["Al", 0.01, -3.15, -0.07], ["Al", 0.01, 3.15, -0.07], ["Al", 2.54, 0.0, -1.91], ["Al", 0.01, -1.55, -2.79]]}}}, "notes": {"on all the methods": ["Charges from +2 to −4 were calculated, in a supercell of 64 atoms whose images lie 9.8 Å apart. There, at one mean-value k-point, away from Γ, VASP relaxed 67 defect structures with PBEsol, and then, with r²SCAN, the best at each charge that the defect held. A relaxation stops, often at its first step in the second functional, once it is predicted to gain under 4 meV more in the first or 8 meV in the second (16 after its first step), and that gain is counted. One that runs out of steps may have up to 50 meV left. The size correction (after Kumagai and Oba) uses a static permittivity of 8.4 to 10.1 by axis. Of the structures in PBEsol, 20 began from random distortions, at charges of +2, +1, 0, −1 and −2. Where PBEsol left other forms near the best there, the lowest few were relaxed in r²SCAN too. That stage found no clearly lower state that is counted.", "Only the nearest neighbours are listed, so longer bonds may be left out.", "Every value leaves out spin–orbit coupling, which in r²SCAN hardly changes the host's gap.", "The host was relaxed with its symmetry kept. On a coarser k-mesh that both codes took, VASP's gap with the supercell's PAW files differs from our DFT code's in HSE06 by −0.011 eV (−0.2%), and in DD-RSH-CAM by −0.051 eV (−0.8%). The conduction-band bottom is set by our DFT code's gap, so depths below it from VASP's cells would change by as much against VASP's own.", "DD-RSH-CAM's share of exact exchange comes from the electronic permittivity in r²SCAN, and wasn't made self-consistent. Fitted to the screening in the random-phase approximation on r²SCAN's bands, its inverse range is 1.42 Å⁻¹.", "The search can still miss a lower structure. In 91 settled defects of a random sample, twelve further random starting structures at each charge that they held lowered the least energy at some Fermi level by over 0.1 eV in 11, in r²SCAN's first supercell. The median of those falls was 0.4 eV (17% of the gap), and the largest 1.9 eV. Counting unstable charges too, 27 of 424 states fell by over 0.1 eV. This record's values include no such further random structures.", "To scale any error here, 0.1 eV is 1.9% of this crystal's gap in HSE06. The tests and other runs of ours that the methods' notes cite mostly used earlier builds of the programs."], "on r²SCAN": ["Aligned by the mean electrostatic potential, HSE06's valence-band top lies 0.62 eV below r²SCAN's, and its conduction-band bottom 0.05 eV above r²SCAN's, whose gap is 4.67 eV with the supercell's settings. Unless it is said below, a deep level stays put while those edges move, so its depth changes by that edge's shift.", "With r²SCAN, VASP also relaxed the states that are stable or nearly so in a larger supercell, of 128 atoms whose images lie 11.9 Å apart, and corrected them likewise. That changed their energies by +0.01 eV at +2, 0.00 eV at +1, 0.00 eV at 0, −0.01 eV at −1 and +0.03 eV at −2. The results include those changes, while the structures and the relaxation that follows a capture are the first cell's. Any other charge takes the change of the nearest one that was repeated. Counting from the valence-band top, the first cell alone gave (+2/+1) at 2.03 eV; (+1/0) at 2.87 eV; (0/−1) at 5.03 eV.", "At a charge of +2, it has 4 N at 1.83 Å, where Sc had 4 N at 2.02 to 2.07 Å. At a charge of +1, with one unpaired electron and 92% of the atoms' spin on one V, it has 4 N at 1.88 to 1.92 Å, where Sc had 4 N at 2.02 to 2.07 Å. At a charge of 0, with two unpaired electrons and 96% of the atoms' spin on one V, it has 4 N at 1.95 to 2.02 Å, where Sc had 4 N at 2.02 to 2.07 Å. At a charge of −1, with three unpaired electrons and 95% of the atoms' spin on one V, it has 4 N at 2.02 to 2.09 Å, where Sc had 4 N at 2.02 to 2.07 Å.", "These energies put the crystal 84 meV per atom above its competing phases of other formulas, so it is taken as level with them, which narrows the chemical potentials' range or fixes them.", "At a charge of 0 the defect can capture a hole from the valence-band top, which frees 2.88 eV. The atoms then move, by 0.8 amu^½ Å in mass-weighted distance, and give 0.67 eV to phonons, so the emission peaks at 2.21 eV. Of that relaxation, 0.24 eV is the correction for the cell's size, mostly for the ions' polarisation beyond it. The motion and its forces are only those within the cell. By the forces that set off that motion, the phonons' mean energy is 88 meV, and so the Huang–Rhys factor is 7.6. That makes the band 0.57 eV wide at half its height in the cold, and 0.59 eV at 300 K. The two states' parabolas cross 1.8 eV up, which is the classical barrier to capture without light. Any error in HSE06's gap passes into these energies. Stiff modes rule the phonons' mean energy, so the Huang–Rhys factor is a lower bound. This isn't the light of a transition within V's own d or f shells, which wasn't calculated. The hole is taken from its band's edge, though by this method it first traps itself in this crystal, by 0.40 eV, which would lower the zero-phonon line by as much. In our tests of an earlier version of this method in GaN, emission peaks were 0.15 to 0.9 eV too low, or 4 to 26% of its gap.", "Where V has a partly filled d or f shell, its levels are less sure, since r²SCAN misplaces such a shell.", "With the Fermi level at the valence-band top, the formation energy is 17.09 eV at a charge of −3 and 24.12 eV at −4. By these runs those charges are never stable, and in a larger cell the defect may not keep them.", "N₂ is taken as no richer than at 1000 K and 1 bar, and all else is at 0 K. With the Fermi level less than 2.73 eV above the valence-band top, or less than 0.18 eV below the conduction-band bottom, its energy is below zero, so it would form until it had pushed the Fermi level back. No growth is in equilibrium with so unstable a crystal. ", "HSE06 often makes so wide a gap too narrow, by a few tenths of an eV or, in the widest, by over 2 eV, so levels may lie further from one edge or both than is given, and one just inside the true gap may be missed. The edges' error also passes into the formation energies of charged states, and of those with a shallow or localised carrier.", "The chemical potentials rest on energies at 0 K in r²SCAN, by our DFT code, of the elements, the host and any competing phases, each relaxed within its symmetry and searched for lower magnetic states in small cells. Those phases were picked from lists of known and predicted crystals by earlier calculations and learned potentials' estimates, so one may have been missed. Unmeasured cells that seem to be only the host with a little of the guest weren't counted.", "The formation energy depends only on the difference between the two chemical potentials, and other pairs may give the same."], "on HSE06": ["Our DFT code then relaxed the perfect cell and seven of the defect's structures in HSE06, on the same lattice. The perfect cell's atoms moved by up to 0.01 Å, which gained 0.01 eV, and the defect's structures were given the same moves beforehand. The valence-band top and the gap of 5.35 eV are HSE06's by our DFT code for the crystal's own cell, whose atoms were relaxed likewise, but on a k-mesh and with its symmetry kept. That hardly changed the gap.", "At each structure's end our DFT code searched for a lower electronic state, with the net spin free. The atoms were held in that search, so it can miss a state that is lower only once they have moved. For the states that count it found none more than 0.03 eV lower.", "With r²SCAN, VASP also relaxed the states that are stable or nearly so in a larger supercell, of 128 atoms whose images lie 11.9 Å apart, and corrected them likewise. That changed their energies by +0.01 eV at +2, 0.00 eV at +1, 0.00 eV at 0, −0.01 eV at −1 and +0.03 eV at −2. HSE06 wasn't run in that cell, and its energies at those charges are given the same changes. Any other charge takes the change of the nearest one that was repeated.", "As the Fermi level rises through the gap, the defect's charge goes from +2 to +1, then 0, then −1. (+2/+1) lies 1.62 eV above the valence-band top and 3.72 eV below the conduction-band bottom. (+1/0) lies 2.59 eV above the valence-band top and 2.76 eV below the conduction-band bottom. (0/−1) lies 4.92 eV above the valence-band top and 0.42 eV below the conduction-band bottom.", "Counting from the valence-band top, the study from r²SCAN's energies, in the same gap, has (+2/+1) at 2.02 eV; (+1/0) at 2.88 eV; (0/−1) at 5.02 eV.", "At a charge of +2, it has 4 N at 1.80 Å, where Sc had 4 N at 2.02 to 2.06 Å. At a charge of +1, with one unpaired electron and 91% of the atoms' spin on one V, it has 4 N at 1.86 to 1.90 Å, where Sc had 4 N at 2.02 to 2.06 Å. At a charge of 0, with two unpaired electrons and 88% of the atoms' spin on one V, it has 4 N at 1.95 to 2.01 Å, where Sc had 4 N at 2.02 to 2.06 Å. At a charge of −1, with three unpaired electrons and 79% of the atoms' spin on one V, it has 4 N at 2.02 to 2.08 Å, where Sc had 4 N at 2.02 to 2.06 Å.", "The defect's own relaxation in HSE06 gained 0.03 eV at +2, 0.01 eV at +1, 0.00 eV at 0, 0.02 eV at −1, 0.01 eV at −2, 0.02 eV at −3 and 0.04 eV at −4.", "At a charge of +1 the defect can capture an electron from the conduction-band bottom, which frees 2.76 eV. The atoms then move, by 0.9 amu^½ Å in mass-weighted distance, and give 0.80 eV to phonons, so the emission peaks at 1.96 eV. Of that relaxation, 0.24 eV is the correction for the cell's size, mostly for the ions' polarisation beyond it. The motion and its forces are only those within the cell. By the forces that set off that motion, the phonons' mean energy is 95 meV, and so the Huang–Rhys factor is 8.4. That makes the band 0.65 eV wide at half its height in the cold, and 0.67 eV at 300 K. The two states' parabolas cross 1.2 eV up, which is the classical barrier to capture without light. Any error in HSE06's gap passes into these energies. Stiff modes rule the phonons' mean energy, so the Huang–Rhys factor is a lower bound. This isn't the light of a transition within V's own d or f shells, which wasn't calculated. This hybrid's light, as it's calculated here, wasn't checked against measurement.", "Where V has a partly filled d or f shell, its levels are less sure, since its starting structures and spins come from semilocal functionals, and a hybrid too can misplace such a shell.", "HSE06 often makes so wide a gap too narrow, by a few tenths of an eV or, in the widest, by over 2 eV, so levels may lie further from one edge or both than is given, and one just inside the true gap may be missed."], "on DD-RSH-CAM": ["Our DFT code then relaxed the perfect cell and seven of the defect's structures in DD-RSH-CAM, on the same lattice. The perfect cell's atoms moved by up to 0.01 Å, which gained 0.01 eV, and the defect's structures were given the same moves beforehand. The valence-band top and the gap of 6.00 eV are DD-RSH-CAM's by our DFT code for the crystal's own cell, whose atoms were relaxed likewise, but on a k-mesh and with its symmetry kept. That hardly changed the gap. DD-RSH-CAM's share of exact exchange falls from 100% at short range to 22% at long range, which is the inverse of the crystal's electronic permittivity, and is half way between at 0.3 Å.", "At each structure's end our DFT code searched for a lower electronic state, with the net spin free. The atoms were held in that search, so it can miss a state that is lower only once they have moved. For the states that count it found none more than 0.03 eV lower.", "With r²SCAN, VASP also relaxed the states that are stable or nearly so in a larger supercell, of 128 atoms whose images lie 11.9 Å apart, and corrected them likewise. That changed their energies by +0.01 eV at +2, 0.00 eV at +1, 0.00 eV at 0, −0.01 eV at −1 and +0.03 eV at −2. DD-RSH-CAM wasn't run in that cell, and its energies at those charges are given the same changes. Any other charge takes the change of the nearest one that was repeated.", "As the Fermi level rises through the gap, the defect's charge goes from +2 to +1, then 0, then −1. (+2/+1) lies 1.65 eV above the valence-band top and 4.36 eV below the conduction-band bottom. (+1/0) lies 2.62 eV above the valence-band top and 3.38 eV below the conduction-band bottom. (0/−1) lies 5.44 eV above the valence-band top and 0.56 eV below the conduction-band bottom.", "Counting from the valence-band top, the study from r²SCAN's energies, in HSE06's gap of 5.3 eV, has (+2/+1) at 2.02 eV; (+1/0) at 2.88 eV; (0/−1) at 5.02 eV. That puts (+2/+1) 3.32 eV, (+1/0) 2.47 eV and (0/−1) 0.32 eV below HSE06's conduction-band bottom.", "At a charge of +2, it has 4 N at 1.80 Å, where Sc had 4 N at 2.02 to 2.06 Å. At a charge of +1, with one unpaired electron and 93% of the atoms' spin on one V, it has 4 N at 1.86 to 1.90 Å, where Sc had 4 N at 2.02 to 2.06 Å. At a charge of 0, with two unpaired electrons and 90% of the atoms' spin on one V, it has 4 N at 1.96 to 2.01 Å, where Sc had 4 N at 2.02 to 2.06 Å. At a charge of −1, with three unpaired electrons and 84% of the atoms' spin on one V, it has 4 N at 2.04 to 2.12 Å, where Sc had 4 N at 2.02 to 2.06 Å.", "The defect's own relaxation in DD-RSH-CAM gained 0.07 eV at +2, 0.02 eV at +1, 0.01 eV at 0, 0.07 eV at −1, 0.07 eV at −2, 0.15 eV at −3 and 0.14 eV at −4.", "At a charge of +1 the defect can capture an electron from the conduction-band bottom, which frees 3.38 eV. The atoms then move, by 0.9 amu^½ Å in mass-weighted distance, and give 0.91 eV to phonons, so the emission peaks at 2.48 eV. Of that relaxation, 0.25 eV is the correction for the cell's size, mostly for the ions' polarisation beyond it. The motion and its forces are only those within the cell. By the forces that set off that motion, the phonons' mean energy is 97 meV, and so the Huang–Rhys factor is 9.3. That makes the band 0.70 eV wide at half its height in the cold, and 0.72 eV at 300 K. The two states' parabolas cross 1.7 eV up, which is the classical barrier to capture without light. Any error in DD-RSH-CAM's gap passes into these energies. Stiff modes rule the phonons' mean energy, so the Huang–Rhys factor is a lower bound. This isn't the light of a transition within V's own d or f shells, which wasn't calculated. This hybrid's light, as it's calculated here, wasn't checked against measurement.", "Where V has a partly filled d or f shell, its levels are less sure, since its starting structures and spins come from semilocal functionals, and a hybrid too can misplace such a shell."]}, "run_times": ["HSE06 single point, with a search for lower states, in our DFT code, 2 runs (64 atoms): 113 to 253 s each on 8 vCPUs (AMD EPYC, Intel Xeon).", "HSE06 relaxation, with a search for lower states, in our DFT code, 8 runs (64 atoms): 65 to 1,315 s each on 8 vCPUs (AMD EPYC, Intel Xeon).", "HSE06 band edges of the host in our DFT code (16 atoms): 15 s on 16 vCPUs (AMD EPYC).", "HSE06 relaxation of the host's own cell in our DFT code (16 atoms): 73 s on 8 vCPUs (Intel Xeon).", "HSE06 band edges of the host in our DFT code (16 atoms): 43 s on 8 vCPUs (AMD EPYC).", "DD-RSH-CAM single point, with a search for lower states, in our DFT code, 2 runs (64 atoms): 198 to 341 s each on 8 vCPUs (AMD EPYC).", "DD-RSH-CAM relaxation, with a search for lower states, in our DFT code, 8 runs (64 atoms): 95 to 1,736 s each on 8 vCPUs (AMD EPYC, Intel Xeon).", "DD-RSH-CAM band edges of the host in our DFT code (16 atoms): 23 s on 16 vCPUs (AMD EPYC).", "DD-RSH-CAM relaxation of the host's own cell in our DFT code (16 atoms): 127 s on 8 vCPUs (Intel Xeon).", "DD-RSH-CAM band edges of the host in our DFT code (16 atoms): 192 s on 8 vCPUs (Intel Xeon).", "HSE06 single point of a reference in our DFT code, 2 runs (1 to 2 atoms): 29 to 32 s each on 8 vCPUs (AMD EPYC).", "r²SCAN single point, with a search for lower states, in our DFT code, 5 runs (64 atoms): 20 to 183 s each on 8 vCPUs (AMD EPYC, Intel Xeon).", "r²SCAN single point of a reference in our DFT code, 2 runs (1 to 2 atoms): 5 to 8 s each on 8 vCPUs (AMD EPYC, Intel Xeon).", "G₀W₀ of the host in our DFT code (16 atoms): 19 s on 16 vCPUs (AMD EPYC).", "G₀W₀ of a doped supercell in our DFT code (64 atoms): 31 s on 16 vCPUs (Intel Xeon)."]}